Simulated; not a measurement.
{"formula": "Pt2MnSi", "space_group": "Cmcm", "property": "Bader charges", "method": {"name": "r²SCAN, with Bader's analysis of the density", "program": "our DFT code", "known_error": "In our tests on over 100 crystals, our DFT code's and VASP's mean charges of an element differed by 0.01 e in the median, and by about 0.3 e at most, in perchlorates, where our DFT code's match a calculation with all the electrons."}, "notes": ["A Bader charge is not an oxidation state: in a salt it's usually smaller, and in an alloy it also counts how the atoms share the space.", "Our own script averages the atoms' charges, and gives any maximum of the density on a bond between two like atoms of a non-metal or metalloid to those atoms.", "Electrons between the atoms, as in an electride, count as an atom's unless the density has a maximum there.", "The values leave out spin–orbit coupling.", "The remaining notes are on the crystal's structure and ground state.", "r²SCAN can give a metal moments that are too large, or that the real one lacks, and can choose the wrong order."], "caution": "The crystal's structure or ground state is in some doubt; see the notes after the results.", "values": {"mean_charges_e": {"Pt": -1.14, "Mn": 1.04, "Si": 1.23}, "mean_basin_volumes_Å3": {"Pt": 19.8, "Mn": 10.8, "Si": 9.2}}, "structure": {"cell": {"a": 3.401, "b": 10.107, "c": 6.941}, "sites": [["Pt", "8f", 0, 0.1341, 0.0421], ["Mn", "4c", 0, 0.4662, 0.25], ["Si", "4c", 0, 0.7389, 0.25]], "relaxed_in": "r²SCAN", "starting_structure": "a calculated one from the Alexandria database"}, "ground_state": {"method": "r²SCAN", "program": "our DFT code", "energy_above_hull_meV_per_atom": 2, "magnetic_order": "ferromagnetic", "kind_of_order_is_decided_in_this_method": false}, "notes_on_the_results": {"notes": ["The remaining notes are on the crystal's structure and ground state.", "The magnetic order is undecided, since the lowest states are too close to rank with confidence."]}, "run_times": {"this_property": ["Our DFT code, r²SCAN single point with Bader charges (8 atoms, 800 k-points, spin-polarised): 39 s on 16 vCPUs (AMD EPYC)."]}}